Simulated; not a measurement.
{"formula": "KCaFeCl5", "space_group": "C2/c", "property": "magnetic ground state among collinear orders", "method": {"name": "r²SCAN+U+rVV10 (U = 2.5 eV on Fe)", "program": "dft", "known_error": "On oxides and halides with a U in our tests, it told rightly whether a magnet has a net moment or is an antiferromagnet in 158 of 184, missed measured ordered moments by 0.3 μB on average, and gave an order to 10 of 11 that really have none. Its competing phases and elements may have used any of our builds. Put on one zero, their energies agreed within 0.13 meV per atom in nine of ten, but about one magnetic run in fifty ended in another state."}, "notes": ["The moments are spins alone, and a site's is that within a sphere whose radius is about 0.4 of its atom's shortest bond.", "A label such as Cl2 counts that element's sites, in the structure's order.", "In our tests on five chlorides and bromides, the gap in r²SCAN with a U was up to 1.5 eV too narrow."], "caution": "Some of these results are doubtful; see the notes after them.", "structure": {"cell": {"a": 8.661, "b": 11.808, "c": 9.582, "beta": 111.93}, "sites": [["K", "4e", 0, 0.348, 0.25], ["Ca", "4a", 0, 0, 0], ["Fe", "4e", 0, 0.6814, 0.25], ["Cl", "4e", 0, 0.0912, 0.25], ["Cl", "8f", 0.1227, 0.2085, 0.6199], ["Cl", "8f", 0.174, 0.4341, 0.9427]], "relaxed_in": "r²SCAN+U+rVV10 (U = 2.5 eV on Fe)", "starting_structure": "a calculated one from the Alexandria database"}, "values": {"magnetic_order": "antiferromagnetic", "kind_of_order_is_decided_in_this_method": false, "net_moment_μB_per_formula_unit": 0.0, "site_moments_μB": {"Fe": [3.51, -3.51], "Cl2": [0.04, -0.04], "Cl3": [0.04, -0.04]}, "list_of_orders": [{"order": "the ground state's order (spins opposed in none of the Fe–Fe pairs at 5.37 Å and all at 6.43 Å)", "energy_meV_per_magnetic_atom": -0.4}, {"order": "spins opposed in half of the Fe–Fe pairs at 5.37 Å and half at 6.43 Å", "energy_meV_per_magnetic_atom": -0.3}, {"order": "spins opposed in all of the Fe–Fe pairs at 5.37 Å and none at 6.43 Å", "energy_meV_per_magnetic_atom": -0.3}, {"order": "spins opposed in none of the Fe–Fe pairs at 5.37 Å and half at 6.43 Å", "energy_meV_per_magnetic_atom": -0.2}, {"order": "parallel spins", "energy_meV_per_magnetic_atom": 0}]}, "ground_state": {"method": "r²SCAN+U+rVV10", "program": "dft", "energy_above_hull_meV_per_atom": 58}, "notes_on_the_results": {"notes": ["By their coarse meshes of k-points, the list's energies can be several meV off.", "The lowest orders that were compared lie within 1 meV per magnetic atom of each other, so in this method the crystal would order only below about 10 K, if at all, unless other pairs of spins couple more strongly.", "The magnetic order is undecided, since the lowest states are too close to rank with confidence. One of them has a net moment of 4.0 μB per formula unit, and the values are for another. Spins are parallel out to 5.37 Å, and opposed in all of the Fe–Fe pairs at 6.43 Å and in all at 7.32 Å. The spins form alternating (1 0 −1) layers, 3.8 Å apart.", "This is the lowest state found from 11 collinear starts. The list's distances and energies, per Fe, are from rougher runs with fewer k-points, on the structure relaxed from parallel spins. With the full k-points, and relaxed only where that promised a gain, this state lies 0.4 meV per Fe below parallel spins. Relaxing this order promised next to no gain, so its structure is the one to which the parallel start relaxed. The gap depends on the order: in r²SCAN+U+rVV10 and on the same k-points, another state, with a net moment of 4.0 μB per formula unit, has a gap that is 0.06 eV narrower. The list leaves out further states, from −0.2 up.", "The electrons with a U may settle in several states, and this is the lowest that a search found in this cell."]}}